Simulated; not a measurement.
{"formula": "Na2Te4O9", "space_group": "P-1", "property": "orbital make-up of the electronic states", "method": {"name": "r²SCAN, with Löwdin's projections of the states", "program": "our DFT code", "known_error": "In our tests on 61 crystals, our DFT code and VASP agreed within 0.05 eV on a centre and 1 point on a share nine times in ten, but another choice of orbitals often changes a share by 10 to 60% of itself, and typically moves a centre by 0.1 eV, or by 0.3 for an early metal's d and 0.7 for a metal's p."}, "notes": ["Our DFT code projects the states on free atoms' orbitals, made orthogonal by Löwdin's method, and our own script averages over energy, so counts and shares are approximate.", "A shell's centre is the mean energy of the middle 80% of its filled states, over all its element's atoms, and its marks are the means around their 10% and 90% points. Its count includes its share of the bonds, so a formally empty shell has one too.", "What a shell has below the lowest energy that is counted, as in the 2s bands of N, O and F, is left out, so its count can be short.", "Energies are from the valence-band top, and states are counted down to −12 eV, or −17 for Te 5s. A shell may have gaps between its marks, so its centre is a mean and needn't be a level. Weight in a distant band can pull a mark far out, and the centre too.", "The shares of the highest filled and the lowest empty state are means over any states that are degenerate with them. Those within 0.3 eV can differ, since a flatter band nearby can outweigh that state.", "The rest of the states lies in shells that aren't named, such as most elements' outer s, or in no orbital, as between the atoms. Most metals' empty p shells aren't projected on, so their neighbours' counts and shares take in part of that weight.", "These states are calculated without spin–orbit coupling, which would split Te 5p.", "The remaining notes are on the crystal's structure and ground state.", "The gap in r²SCAN is typically 20 to 30% too narrow, by our tests."], "structure": {"cell": {"a": 6.901, "b": 7.389, "c": 10.528, "alpha": 109.88, "beta": 90.44, "gamma": 110.11}, "sites": [["Na", "2i", 0.0194, 0.3221, 0.3641], ["Na", "2i", 0.477, 0.7187, 0.4877], ["Te", "2i", 0.0133, 0.7864, 0.9912], ["Te", "2i", 0.0276, 0.8276, 0.3317], ["Te", "2i", 0.4572, 0.1326, 0.7841], ["Te", "2i", 0.4788, 0.2946, 0.1955], ["O", "2i", 0.0342, 0.3386, 0.8589], ["O", "2i", 0.0366, 0.3743, 0.5963], ["O", "2i", 0.0598, 0.996, 0.8845], ["O", "2i", 0.2815, 0.3588, 0.0927], ["O", "2i", 0.2846, 0.1861, 0.6665], ["O", "2i", 0.3322, 1.0007, 0.1135], ["O", "2i", 0.3387, 0.8311, 0.3343], ["O", "2i", 0.3388, 0.842, 0.7001], ["O", "2i", 0.3638, 0.3593, 0.3534]], "relaxed_in": "r²SCAN", "starting_structure": "a calculated one from the Materials Project"}, "values": {"filled_shells": {"Te 5s": {"electrons_per_atom": 1.4, "centre_eV": -8.23, "lower_mark_eV": -11.1, "upper_mark_eV": -0.8}, "Te 5p": {"electrons_per_atom": 1.9, "centre_eV": -4.3, "lower_mark_eV": -6.8, "upper_mark_eV": -1.1}, "O 2p": {"electrons_per_atom": 5.0, "centre_eV": -2.66, "lower_mark_eV": -6.4, "upper_mark_eV": -0.8}}, "shares_within_0.3_eV_of_the_valence_band_top_percent": {"O 2p": 67, "Te 5p": 15, "Te 5s": 14, "the rest": 4}, "shares_within_0.3_eV_of_the_conduction_band_bottom_percent": {"Te 5p": 59, "O 2p": 21, "Te 5s": 3, "the rest": 17}, "shares_of_the_highest_filled_state_percent": {"O 2p": 64, "Te 5s": 17, "Te 5p": 16, "the rest": 3}, "shares_of_the_lowest_empty_state_percent": {"Te 5p": 61, "O 2p": 18, "Te 5s": 2, "the rest": 18}}, "ground_state": {"method": "r²SCAN", "program": "our DFT code", "energy_above_hull_meV_per_atom": 0, "magnetic_order": "none"}, "run_times": {"this_property": ["Our DFT code, r²SCAN single point with density of states (30 atoms, 48 k-points, 486-point k-mesh for the density of states): 2.1 min on 16 vCPUs (AMD EPYC)."]}}